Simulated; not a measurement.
{"formula": "ScCrF5", "space_group": "P2_1/c", "property": "orbital make-up of the electronic states", "method": {"name": "r²SCAN+U (U = 1 eV on Cr), with Löwdin's projections of the states", "program": "our DFT code", "known_error": "In our tests on eleven compounds of Cr to Ni, VASP's U, which acts on other orbitals than our DFT code's, gave the d states 1 to 9 points more of the valence edge, in one made the lowest empty state another band's, and moved the d states' centre up by up to 0.4 eV and the anion's p down by up to 0.6 in the five where those were compared, while another choice of orbitals often changes a share by 10 to 60% of itself."}, "notes": ["Our DFT code projects the states on free atoms' orbitals, made orthogonal by Löwdin's method, and our own script averages over energy, so counts and shares are approximate.", "A shell's centre is the mean energy of the middle 80% of its filled states, over all its element's atoms, and its marks are the means around their 10% and 90% points. Its count includes its share of the bonds, so a formally empty shell has one too.", "What a shell has below the lowest energy that is counted, as in the 2s bands of N, O and F, is left out, so its count can be short.", "Energies are from the valence-band top, and states are counted down to −12 eV. A shell may have gaps between its marks, so its centre is a mean and needn't be a level. Weight in a distant band can pull a mark far out, and the centre too.", "The U lowers the filled states of the shell that it acts on and raises the empty ones, so these figures depend on its size.", "The shares of the highest filled and the lowest empty state are means over any states that are degenerate with them. Those within 0.3 eV can differ, since a flatter band nearby can outweigh that state.", "The rest of the states lies in shells that aren't named, such as most elements' outer s, or in no orbital, as between the atoms. Most metals' empty p shells aren't projected on, so their neighbours' counts and shares take in part of that weight.", "The d shell of Sc is wide enough to take in part of the neighbours' states, so its weight in the filled states can be too high.", "The remaining notes are on the crystal's structure and ground state.", "In our tests on five chlorides and bromides, the gap in r²SCAN with a U was up to 1.5 eV too narrow. We have tested no fluoride, whose gap may be several eV too narrow.", "r²SCAN+U can choose the wrong magnetic order, or give one to a crystal that really has none."], "caution": "The crystal's structure or ground state is in some doubt; see the notes after the results.", "structure": {"cell": {"a": 5.433, "b": 9.986, "c": 7.954, "beta": 105.61}, "sites": [["Sc", "4e", 0.0766, 0.2439, 0.363], ["Cr", "4e", 0.4978, 0.5035, 0.7231], ["F", "4e", 0.106, 0.2163, 0.6184], ["F", "4e", 0.1909, 0.605, 0.2156], ["F", "4e", 0.1932, 0.6167, 0.6617], ["F", "4e", 0.3505, 0.1046, 0.3789], ["F", "4e", 0.3527, 0.1116, 0.937]], "relaxed_in": "r²SCAN+U (U = 1 eV on Cr)", "starting_structure": "a calculated one from the Alexandria database"}, "values": {"filled_shells": {"Sc 3d": {"electrons_per_atom": 1.0, "centre_eV": -6.26, "lower_mark_eV": -7.1, "upper_mark_eV": -4.8}, "Cr 3d": {"electrons_per_atom": 4.3, "centre_eV": -1.18, "lower_mark_eV": -5.9, "upper_mark_eV": -0.1}, "F 2p": {"electrons_per_atom": 5.6, "centre_eV": -5.52, "lower_mark_eV": -6.8, "upper_mark_eV": -4.5}}, "shares_within_0.3_eV_of_the_valence_band_top_percent": {"Cr 3d": 84, "F 2p": 7, "Sc 3d": 1, "the rest": 8}, "shares_within_0.3_eV_of_the_conduction_band_bottom_percent": {"Cr 3d": 63, "Sc 3d": 22, "F 2p": 8, "the rest": 7}, "shares_of_the_highest_filled_state_percent": {"Cr 3d": 82, "F 2p": 11, "Sc 3d": 1, "the rest": 7}, "shares_of_the_lowest_empty_state_percent": {"Cr 3d": 61, "Sc 3d": 26, "F 2p": 5, "the rest": 8}, "other_spins_edge_below_the_valence_band_top_eV": 4.1, "other_spins_edge_above_the_conduction_band_bottom_eV": 0.4, "top_and_bottom_have_opposite_spins": false}, "ground_state": {"method": "r²SCAN+U", "program": "our DFT code", "energy_above_hull_meV_per_atom": 24, "magnetic_order": "ferromagnetic", "kind_of_order_is_decided_in_this_method": false}, "notes_on_the_results": {"notes": ["The remaining notes are on the crystal's structure and ground state.", "The lowest calculated mixture of competing phases rests on the fitted energy of Cr, with which that metal's compounds are usually off by 0.1 eV for each of its atoms, and seldom by over 0.3. Alloys and other metal-rich compounds of Cr are left out in r²SCAN+U, and one of them might lower the mixture.", "The magnetic order is undecided, since the lowest states are too close to rank with confidence.", "The gap depends on the order: in r²SCAN+U and on the same k-points, another state, with opposed spins and no net moment, has a gap that is 0.15 eV wider.", "The electrons with a U may settle in several states, and this is the lowest that a search found in this cell."]}, "run_times": {"this_property": ["Our DFT code, r²SCAN+U single point with density of states (28 atoms, 60 k-points, 528-point k-mesh for the density of states, spin-polarised): 3.6 min on 16 vCPUs (AMD EPYC)."]}}